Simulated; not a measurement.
{"formula": "RbCu2VS4", "space_group": "Ama2", "property": "each d shell's own U and V, and the gap and moments with them", "method": {"name": "linear response for U and V, starting from the crystal as relaxed in r²SCAN", "program": "dft", "settings": {"element": "V"}, "run_in": "PBEsol+U+V", "as_run": ["The DFT code calculated U and V by linear response in PBEsol, without spin and with no atom moved, and repeated that until they were self-consistent."], "by_quantity": ["band gap: PBEsol with its own U and V"], "in_general": "U, the repulsion within a d shell, and V, that with the ligands' p shells, come from their occupations' response to shifted levels, self-consistently in PBEsol, on the ground state's structure and magnetic order. A U belongs to its functional and orbitals, here the 2+ ions'. Gaps missed measured ones by 0.7 eV on average. A 3d oxide's valence top can be falsely O p, as in LiCoO₂. The DFT code calculates the states, their responses and each U and V. Our own scripts take means, gaps and orbitals' shares from its outputs, and the middle of any V that it gives only as a range.", "caveats": ["U and V are calculated, but the orbitals on which they act were chosen here partly for giving gaps nearer to some measured ones, perhaps including this crystal's."]}, "notes": ["The DFT code calculated U and V by linear response in PBEsol, without spin and with no atom moved, and repeated that until they were self-consistent."], "values": {"mean_U_by_linear_response_in_eV": 5.63, "mean_V_to_the_ligands_by_linear_response_in_eV": 0.48, "band_gap_by_PBEsol+U+V_in_eV": 1.49, "largest_moment_of_an_atom_by_PBEsol+U+V_in_μB": 0, "d_share_of_the_valence-band_top_by_PBEsol+U+V_in_%": 43}, "structure": {"cell": {"a": 7.404, "b": 18.397, "c": 5.391}, "sites": [["Rb", "4b", 0.25, 0.1826, 0], ["Cu", "4a", 0, 0, 0.2629], ["Cu", "4b", 0.25, 0.396, 0.2464], ["V", "4b", 0.25, 0.3934, 0.7468], ["S", "4b", 0.25, 0.2991, 0.5096], ["S", "4b", 0.25, 0.4927, 0.5137], ["S", "8c", 0.0095, 0.3942, 0.9814]], "relaxed_in": "r²SCAN", "starting_structure": "a measured one from the Crystallography Open Database"}, "notes_on_the_results": {"notes": ["U: V 5.63 eV. V: V–S 0.68 eV at 2.15 Å and 0.29 eV at 2.22 Å, with 0.47 eV at lengths between.", "The d shell is full on Cu1 and Cu2, which get no U, since a full shell barely responds.", "Raising the d levels of one V atom drives electrons out of its shell at 0.889 per eV with the potential held, and at 0.152 once the other electrons have responded. U is roughly the difference of those two rates' reciprocals.", "Occupations of the natural d orbitals, out of 1: V, 3.56 electrons, 0.44 × 2, 0.42, 0.25, 0.24 of each spin.", "Band gap: U and V give 1.49 eV, the same U alone gives 1.33 eV, and plain PBEsol gives 1.10 eV.", "Within 0.3 eV of the k-mesh's band edges, the valence band is 54% S p, 40% Cu d and 3% V d, and the conduction band 58% V d, 25% S p and 6% Cu d. Here d is counted on the 2+ ions' orbitals."]}, "run_times": {"this_calculation": ["PBEsol+U+V self-consistent Hubbard parameters by DFPT with ground states and bands (16 atoms, 6 k-points, 6-point q-mesh): 12 min on 16 vCPUs (Intel Xeon)."]}}